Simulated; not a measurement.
{"formula": "Mn2TaGe", "space_group": "I4/mmm", "property": "magnetic ground state among collinear orders", "method": {"name": "r²SCAN", "program": "dft", "known_error": "On metals of V to Ni other than oxides and halides in our tests, it told rightly whether a magnet has a net moment or is an antiferromagnet in 82 of 96, made strong magnets' net moments 14% too large on average, and gave moments to 13 of 22 that have no magnetic order. Its competing phases and elements may have used any of our builds. Put on one zero, their energies agreed within 0.13 meV per atom in nine of ten, but about one magnetic run in fifty ended in another state."}, "notes": ["The moments are spins alone, and a site's is that within a sphere whose radius is about 0.4 of its atom's shortest bond.", "The values with spin–orbit coupling rest on a further run, with no atom moved and the spins started along c. All the others leave it out.", "Plain r²SCAN's moments in the antiferromagnetic metals that we tested were about right where the measured ones are large, but 1 to 2 μB too high where those are about 2 μB or less. Plain r²SCAN also gives moments, small or large, to many metals that have no magnetic order.", "r²SCAN's large moments on Mn made several metals' volumes over 5% too large in our tests."], "caution": "Some of these results are doubtful; see the notes after them.", "values": {"magnetic_order": "antiferromagnetic", "kind_of_order_is_decided_in_this_method": false, "net_moment_μB_per_formula_unit": 0.0, "site_moments_μB": {"Mn": [3.43, -3.43]}, "with_spin_orbit": {"sizes_of_spin_moments_μB": {"Mn": 3.43}}, "without_it_on_the_same_k_points": {"sizes_of_spin_moments_μB": {"Mn": 3.43}}, "list_of_orders": [{"order": "the ground state's order (spins opposed in all of the Mn–Mn pairs at 2.68 Å and none at 4.17 Å)", "energy_meV_per_magnetic_atom": -22}, {"order": "parallel spins on Mn with Ta opposed", "energy_meV_per_magnetic_atom": 0}, {"order": "spins opposed in none of the Mn–Mn pairs at 2.68 Å and all at 4.17 Å", "energy_meV_per_magnetic_atom": 23}, {"order": "spins opposed in half of the Mn–Mn pairs at 2.68 Å and half at 4.17 Å", "energy_meV_per_magnetic_atom": 81}]}, "structure": {"cell": {"a": 3.79, "c": 8.332}, "sites": [["Mn", "4d", 0, 0.5, 0.25], ["Ta", "2a", 0, 0, 0], ["Ge", "2b", 0, 0, 0.5]], "relaxed_in": "r²SCAN", "starting_structure": "a calculated one from the Alexandria database"}, "ground_state": {"method": "r²SCAN", "program": "dft", "energy_above_hull_meV_per_atom": 171}, "notes_on_the_results": {"notes": ["By their coarse meshes of k-points, the list's energies can be several meV off.", "The crystal's relaxation began in space group Fm-3m with 4 atoms in the primitive cell, and didn't keep that symmetry.", "The magnetic order is undecided, since the lowest states are too close to rank with confidence. One of them has a net moment of 5.2 μB per formula unit, and the values are for another. Spins are opposed in all of the Mn–Mn pairs at 2.68 Å and in none at 3.79 Å. The spins form alternating (100) layers, 1.9 Å apart. In the usual cubic axes of the undistorted crystal, they are (110) layers.", "This is the lowest state found from 25 collinear starts. The list's distances and energies, per Mn, are from rougher runs with fewer k-points, on one structure close to the final one. With the two compared states relaxed and with the full k-points, this state lies 1.7 meV per Mn below the state whose large Mn spins are parallel. In the list, the lowest state with parallel spins has a net 5.8 μB per formula unit, and the compared run has 5.2. The list leaves out further states, from +83 up."]}}